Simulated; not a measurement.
{"formula": "Sr3MnN3", "space_group": "Cmcm", "property": "band gap", "method": {"name": "HSE06, without phonons or spin–orbit coupling", "program": "dft", "known_error": "In our tests on 44 magnetic insulators of 3d metals, HSE06 missed the measured gap, mostly an edge of absorption, by 0.7 eV on average, and was usually too wide."}, "notes": ["HSE06's band edges were sought on its k-mesh, at points where the ground state's bands lie at or near their edges, and where its own levels pointed to a narrower gap. So a place that symmetry doesn't fix is usually taken from those bands, and is only rough.", "HSE06 can hold up moments and open a false gap in a compound that is really a metal, as many with one d electron or a mixed valence are.", "Coordinates of k are in the reciprocal axes of the conventional cell.", "The remaining notes are on the crystal's structure and ground state.", "r²SCAN can choose the wrong magnetic order, or give one to a crystal that really has none."], "caution": "The crystal's structure or ground state is in some doubt; see the notes after the results.", "values": {"band_gap_eV": 1.39, "gap_type": "indirect", "valence_top_at": "near k = (0.56, 0, 0)", "conduction_bottom_at": "zone-boundary point k = (0.5, 0.5, 0.5)", "least_direct_gap_eV": 1.72, "least_direct_gap_at": "near k = (0.48, 0.05, 0)"}, "structure": {"cell": {"a": 8.698, "b": 10.668, "c": 5.401}, "sites": [["Sr", "4c", 0, 0.1092, 0.25], ["Sr", "8g", 0.2065, 0.383, 0.25], ["Mn", "4c", 0, 0.7028, 0.25], ["N", "4c", 0, 0.8712, 0.25], ["N", "8g", 0.1837, 0.6303, 0.25]], "relaxed_in": "r²SCAN", "starting_structure": "a guess, made by putting other elements into another crystal's structure, and relaxing or resizing it with learned potentials"}, "ground_state": {"method": "r²SCAN", "program": "dft", "energy_above_hull_meV_per_atom": 16, "band_gap_eV": 0.35, "magnetic_order": "antiferromagnetic"}, "notes_on_the_results": {"notes": ["The remaining notes are on the crystal's structure and ground state.", "The crystal lies 16 meV per atom above another structure of this formula, one from the Materials Project in space group P6_3/m."]}, "run_times": {"this_property": ["HSE06 single point with band energies (14 atoms, 36 k-points, bands at 6 k-points, spin-polarised): 48 s on 16 vCPUs (AMD EPYC)."]}}